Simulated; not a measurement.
{"material": "amorphous SiO₂/largely crystalline HfO₂ with an oxide layer of 75% Pa and 25% In", "family": "dipole layers between amorphous silica and largely crystalline hafnia", "design": {"dopant": "In", "codopant": "Pa", "share": 75}, "added_cations_1e14_per_cm2": {"In": 1.81, "Pa": 5.44}, "method": "Learned potentials made this structure. NEP89 quenched the two films, and PET-MAD relaxed them, and then, with every mass set to 25 u, melted the middle of the stack at 5000 K, held it at 3200 K for 4.5 ps, cooled it to 1400 K in 9 ps and then to 100 K, and relaxed it. r²SCAN at 500 eV (PAW, Γ point, dipole correction) then relaxed it for up to 12 steps, towards 0.12 eV/Å. Atoms tagged 0 stayed where the potentials put them, and those tagged 2 moved as one body. The undoped stacks' and crystalline oxides' values were calculated beforehand in the DFT code, with the same PAW files. A threshold shift is the vacuum step of a blank, which is the same stack with a layer of HfO₂, less this stack's.", "check_against_measurements": "This method missed its check: for six elements, differences between mean shifts were 0.32 V off, where 0.25 was allowed and predicting no change gives 0.44. That supports a large change's direction, and not its size. The other quantities are unchecked. No measured shift was compared for In. No measured shift was compared for Pa.", "limits": "There is no silicon channel, gate metal or fixed charge, and the layer was put at the interface by hand. The potentials have no explicit long-range electrostatics. PET-MAD's energies favour large dipoles more than r²SCAN's do, so it probably exaggerates differences between layers. The slab's free faces can set its gap. The melt's height is fixed by an assumed volume for each oxide, which the added thickness mostly repeats.", "note": "This is one small glass. Its step scatters from glass to glass by 0.6 to 1.2 V, depending on the layer, so only the mean of many is a prediction. A state's shares are as the DFT code divides it among the atoms, and another division would give other shares.", "zero_of_the_shifts": "The blank only adds HfO₂ to HfO₂, which should shift nothing, yet its vacuum step lies 0.26 ± 0.05 V from that of the stack with no layer, for an unknown cause. So the zero of these shifts is unsure by about that much, and those from the blank were mostly more negative than the measured ones. This layer's mean shift is negative from the blank and positive from the stack with no layer, so the calculation doesn't show which way it moves a threshold.", "threshold_shift_of_all_cells_V": {"mean": -0.176, "standard_error": 0.06, "cells": 127, "mean_from_the_stack_with_no_layer": 0.085}, "r2SCAN": {"vacuum_step_hafnia_less_silica_eV": -2.171, "slab_gap_eV": 2.722, "highest_filled_state_shares": {"Si": 0.04, "O": 0.95, "Hf": 0.0, "Pa": 0.01, "In": 0.0}, "lowest_empty_state_shares": {"Si": 0.0, "O": 0.16, "Hf": 0.01, "Pa": 0.81, "In": 0.03}, "threshold_shift_V": 0.663, "largest_force_left_eV_per_angstrom": 0.101, "dopants": {"In": {"effective_coordination_number": 5.15, "oxygen_bond_angstrom": 2.123, "share_of_its_oxygens_on_Si": 0.36, "share_of_its_oxygens_on_Hf": 0.73}, "Pa": {"effective_coordination_number": 5.54, "oxygen_bond_angstrom": 2.182, "share_of_its_oxygens_on_Si": 0.28, "share_of_its_oxygens_on_Hf": 0.62}}, "Si_O_Si_bridges": 42, "oxygens_on_one_Si": 13, "O_O_bonds": 0}, "structure_from_the_learned_potentials": {"cell_angstrom": [10.5, 10.5, 30.0], "elements": "Si O O O O O O Si O Si O O Si O Si Si O O O O O O O Si O Si Si Si O Si O O Si O Si O O O Si Si O O O O O O Si Si O O O O O O Si Si O O O O O Si Si O O O O Si O Si O Si O Hf Hf O Hf Hf Hf O O Hf Hf O O Hf Hf O Hf O O O O O O O Hf O Hf Hf O O O Hf O O O O O O Hf O O Hf O O O Hf O O O Hf O O O Hf O Hf O O O O O O O Hf Hf O Hf Hf O O O O Pa Pa O In O O Pa O O O Pa O O O O In O O O Pa Pa O O O O O", "tags": "00010101010100010110011010101001110000010110100111100011001011001011111012222121222122121121212221111221221122111111122222211221112121211221211111111111111111111111111111", "positions_angstrom": [[4.192, 7.309, 6.516], [10.113, 2.678, 7.192], [5.676, 0.878, 5.394], [4.353, 7.683, 12.465], [7.445, 2.252, 6.9], [6.12, 9.701, 12.355], [2.158, 2.069, 6.671], [4.733, 9.177, 11.737], [2.629, 6.923, 6.289], [3.255, 1.34, 12.452], [1.363, 6.406, 8.617], [10.443, 7.697, 10.679], [7.486, 5.762, 8.851], [6.693, 7.176, 8.737], [5.198, 10.013, 6.213], [9.256, 0.262, 9.819], [8.448, 8.192, 6.65], [7.803, 5.028, 10.245], [6.109, 4.168, 18.972], [10.499, 6.681, 6.249], [5.989, 3.708, 5.526], [7.348, 2.491, 12.429], [2.23, 4.003, 15.183], [3.377, 1.341, 7.466], [7.42, 1.945, 17.129], [1.363, 6.176, 6.989], [9.368, 0.062, 12.995], [5.959, 2.256, 6.276], [2.428, 1.42, 13.845], [1.162, 3.162, 7.352], [6.44, 9.789, 7.234], [8.66, 7.442, 12.812], [0.949, 6.468, 10.193], [8.905, 0.378, 11.443], [8.837, 1.728, 7.497], [5.156, 6.067, 6.157], [8.263, 9.516, 9.053], [6.666, 4.734, 7.896], [5.213, 7.354, 9.354], [10.148, 7.898, 12.275], [4.788, 8.552, 5.61], [2.355, 1.936, 11.268], [3.618, 5.16, 12.533], [4.737, 2.256, 7.376], [6.149, 1.008, 14.39], [1.644, 3.34, 8.908], [6.424, 5.077, 6.302], [6.53, 9.976, 13.885], [2.398, 6.846, 10.9], [0.693, 7.021, 13.122], [0.049, 2.566, 10.705], [8.926, 6.031, 8.167], [8.643, 1.626, 9.104], [3.774, 10.405, 6.882], [6.078, 2.4, 13.39], [6.296, 4.878, 15.437], [4.245, 7.67, 8.114], [7.83, 5.786, 5.802], [5.024, 8.719, 10.235], [1.404, 4.589, 6.666], [8.484, 4.872, 13.0], [8.354, 6.221, 13.845], [8.938, 6.659, 6.657], [8.978, 0.225, 6.884], [0.836, 5.934, 16.986], [2.813, 1.052, 8.964], [0.374, 5.185, 10.998], [1.536, 1.816, 9.832], [0.383, 0.453, 9.58], [3.793, 6.37, 11.526], [3.606, 10.257, 12.072], [8.029, 9.513, 7.442], [7.466, 4.702, 16.512], [9.51, 1.456, 24.179], [4.262, 9.289, 23.078], [0.764, 7.85, 24.603], [6.011, 1.454, 24.18], [4.168, 3.16, 18.736], [9.51, 6.705, 24.178], [0.803, 4.44, 20.916], [2.512, 8.173, 22.786], [7.76, 9.292, 23.081], [2.512, 6.702, 24.175], [0.86, 1.121, 16.776], [0.758, 5.41, 24.545], [0.761, 4.039, 23.077], [7.652, 2.803, 19.1], [7.756, 5.412, 24.552], [9.524, 0.227, 20.402], [2.927, 7.356, 17.496], [7.762, 2.604, 24.605], [7.791, 6.682, 20.693], [6.012, 2.925, 22.79], [0.374, 3.544, 13.387], [7.762, 7.854, 24.606], [4.261, 7.851, 24.604], [7.76, 4.042, 23.079], [9.964, 1.09, 14.131], [9.494, 5.386, 20.37], [2.287, 0.23, 20.49], [10.454, 9.401, 12.758], [2.511, 2.922, 22.784], [4.259, 2.601, 24.604], [0.705, 2.465, 18.373], [7.756, 0.163, 24.554], [9.499, 0.203, 22.594], [4.2, 9.796, 20.817], [7.895, 1.517, 20.599], [0.764, 2.601, 24.603], [2.507, 0.198, 22.593], [2.596, 5.528, 20.496], [4.544, 2.43, 16.933], [0.609, 1.515, 20.245], [1.001, 2.31, 14.892], [4.23, 4.203, 20.93], [9.524, 3.956, 18.82], [2.89, 1.75, 19.353], [0.762, 9.289, 23.077], [9.51, 8.177, 22.79], [6.006, 0.202, 22.594], [0.758, 0.16, 24.547], [4.261, 4.04, 23.077], [2.508, 5.448, 22.592], [7.848, 4.206, 20.848], [5.699, 1.714, 19.143], [6.012, 6.702, 24.178], [6.005, 5.451, 22.592], [5.944, 5.59, 20.374], [4.142, 6.928, 20.608], [7.624, 9.785, 16.665], [4.262, 0.16, 24.549], [9.354, 6.113, 15.106], [6.012, 8.175, 22.79], [2.252, 9.373, 18.98], [9.499, 5.452, 22.593], [2.804, 5.368, 16.755], [7.781, 8.089, 19.29], [9.511, 2.926, 22.79], [2.511, 1.453, 24.177], [9.424, 5.071, 16.837], [4.261, 5.409, 24.548], [6.279, 9.529, 18.876], [9.466, 9.281, 18.831], [2.169, 3.639, 17.787], [9.353, 0.213, 16.598], [0.751, 7.91, 18.079], [8.147, 9.939, 13.909], [6.135, 0.298, 20.562], [6.765, 6.19, 14.421], [10.25, 3.317, 16.38], [4.274, 8.371, 18.864], [0.097, 8.94, 16.417], [4.661, 2.168, 12.625], [7.865, 9.375, 20.936], [1.627, 5.242, 13.523], [4.287, 9.805, 17.228], [4.91, 5.542, 16.0], [6.012, 3.602, 14.492], [9.158, 6.576, 18.493], [4.711, 7.246, 14.64], [2.789, 6.564, 14.893], [6.062, 7.002, 18.821], [4.856, 6.118, 10.333], [5.764, 0.701, 16.968], [9.106, 3.67, 11.42], [3.637, 5.218, 18.702], [9.351, 1.331, 18.517], [0.659, 9.565, 21.024], [5.7, 9.002, 14.863], [1.054, 6.766, 19.853]]}, "structure_after_r2SCAN": {"cell_angstrom": [10.5, 10.5, 30.0], "elements": "Si O O O O O O Si O Si O O Si O Si Si O O O O O O O Si O Si Si Si O Si O O Si O Si O O O Si Si O O O O O O Si Si O O O O O O Si Si O O O O O Si Si O O O O Si O Si O Si O Hf Hf O Hf Hf Hf O O Hf Hf O O Hf Hf O Hf O O O O O O O Hf O Hf Hf O O O Hf O O O O O O Hf O O Hf O O O Hf O O O Hf O O O Hf O Hf O O O O O O O Hf Hf O Hf Hf O O O O Pa Pa O In O O Pa O O O Pa O O O O In O O O Pa Pa O O O O O", "tags": "00010101010100010110011010101001110000010110100111100011001011001011111012222121222122121121212221111221221122111111122222211221112121211221211111111111111111111111111111", "positions_angstrom": [[4.192, 7.309, 6.516], [10.113, 2.678, 7.192], [5.676, 0.878, 5.394], [4.378, 7.64, 12.382], [7.445, 2.252, 6.9], [6.116, 9.697, 12.191], [2.158, 2.069, 6.671], [4.7, 9.144, 11.669], [2.629, 6.923, 6.289], [3.19, 1.224, 12.386], [1.363, 6.406, 8.617], [10.384, 7.56, 10.658], [7.486, 5.762, 8.851], [6.693, 7.176, 8.737], [5.198, 10.013, 6.213], [9.26, 0.24, 9.771], [8.448, 8.192, 6.65], [7.834, 5.011, 10.236], [5.977, 3.961, 18.624], [10.499, 6.681, 6.249], [5.989, 3.708, 5.526], [7.296, 2.421, 12.326], [2.161, 3.925, 14.834], [3.377, 1.341, 7.466], [7.35, 1.628, 16.802], [1.363, 6.176, 6.989], [9.384, -0.07, 12.906], [5.959, 2.256, 6.276], [2.427, 1.298, 13.805], [1.162, 3.162, 7.352], [6.44, 9.789, 7.234], [8.44, 7.39, 12.642], [0.947, 6.402, 10.172], [8.933, 0.323, 11.393], [8.837, 1.728, 7.497], [5.156, 6.067, 6.157], [8.263, 9.516, 9.053], [6.666, 4.734, 7.896], [5.213, 7.354, 9.354], [10.009, 7.719, 12.243], [4.788, 8.552, 5.61], [2.258, 1.873, 11.261], [3.729, 5.07, 12.446], [4.737, 2.256, 7.376], [6.121, 0.922, 14.234], [1.644, 3.34, 8.908], [6.424, 5.077, 6.302], [6.519, 9.902, 13.721], [2.358, 6.738, 11.004], [0.384, 6.723, 13.145], [0.004, 2.543, 10.621], [8.926, 6.031, 8.167], [8.643, 1.626, 9.104], [3.774, 10.405, 6.882], [5.988, 2.297, 13.234], [6.115, 4.767, 15.22], [4.245, 7.67, 8.114], [7.83, 5.786, 5.802], [4.978, 8.727, 10.169], [1.404, 4.589, 6.666], [8.468, 4.808, 12.983], [8.146, 6.192, 13.719], [8.938, 6.659, 6.657], [8.978, 0.225, 6.884], [0.688, 5.788, 16.698], [2.813, 1.052, 8.964], [0.452, 5.074, 10.963], [1.498, 1.795, 9.792], [0.38, 0.426, 9.522], [3.846, 6.315, 11.483], [3.518, 10.145, 12.021], [8.029, 9.513, 7.442], [7.313, 4.489, 16.241], [9.403, 1.224, 23.836], [4.155, 9.058, 22.735], [0.657, 7.618, 24.259], [5.904, 1.222, 23.836], [4.055, 2.935, 18.357], [9.403, 6.474, 23.835], [0.703, 4.157, 20.555], [2.405, 7.941, 22.442], [7.653, 9.06, 22.738], [2.405, 6.47, 23.832], [0.696, 1.009, 16.56], [0.651, 5.178, 24.202], [0.654, 3.807, 22.733], [7.535, 2.602, 18.764], [7.649, 5.18, 24.208], [9.415, 0.049, 20.087], [2.754, 7.143, 17.288], [7.655, 2.372, 24.262], [7.722, 6.508, 20.359], [5.905, 2.693, 22.447], [0.276, 3.439, 13.208], [7.656, 7.622, 24.263], [4.154, 7.619, 24.261], [7.653, 3.81, 22.736], [9.964, 0.966, 14.014], [9.423, 5.241, 20.049], [2.177, 0.028, 20.169], [10.405, 9.21, 12.709], [2.404, 2.69, 22.441], [4.152, 2.369, 24.261], [0.537, 2.384, 18.12], [7.649, -0.069, 24.211], [9.392, -0.029, 22.251], [4.09, 9.569, 20.49], [7.769, 1.33, 20.281], [0.657, 2.369, 24.26], [2.4, -0.034, 22.25], [2.475, 5.303, 20.169], [4.446, 2.113, 16.589], [0.525, 1.303, 19.927], [0.954, 2.246, 14.772], [4.141, 4.008, 20.602], [9.381, 3.831, 18.515], [2.853, 1.597, 19.159], [0.655, 9.057, 22.734], [9.403, 7.945, 22.447], [5.9, -0.03, 22.251], [0.651, -0.072, 24.203], [4.154, 3.808, 22.734], [2.401, 5.216, 22.249], [7.705, 4.022, 20.506], [5.607, 1.501, 18.782], [5.904, 6.471, 23.835], [5.898, 5.219, 22.249], [5.874, 5.35, 20.052], [4.018, 6.703, 20.273], [7.536, 9.54, 16.456], [4.155, -0.072, 24.206], [8.977, 6.29, 15.081], [5.905, 7.944, 22.447], [2.158, 9.156, 18.688], [9.392, 5.22, 22.25], [2.629, 5.202, 16.427], [7.662, 7.913, 18.94], [9.404, 2.695, 22.447], [2.404, 1.221, 23.834], [9.249, 4.984, 16.555], [4.154, 5.177, 24.205], [6.11, 9.324, 18.572], [9.356, 9.145, 18.502], [2.086, 3.332, 17.329], [9.233, 0.051, 16.353], [0.626, 7.739, 17.812], [8.13, 9.861, 13.818], [6.011, 0.116, 20.237], [6.53, 6.079, 14.189], [10.121, 3.24, 16.116], [4.174, 8.137, 18.587], [0.025, 8.831, 16.193], [4.616, 2.016, 12.43], [7.746, 9.183, 20.59], [1.625, 5.065, 13.106], [4.187, 9.464, 16.904], [4.764, 5.428, 15.857], [5.788, 3.515, 14.275], [9.053, 6.454, 18.165], [4.561, 7.211, 14.55], [2.671, 6.444, 14.616], [5.963, 6.788, 18.529], [4.847, 6.078, 10.257], [5.649, 0.413, 16.662], [9.034, 3.57, 11.387], [3.407, 4.952, 18.386], [9.244, 1.219, 18.25], [0.536, 9.352, 20.683], [5.646, 8.95, 14.676], [0.84, 6.501, 19.592]]}, "run_times": ["melt and quench of 2 cells with the learned potential PET-MAD, 64 runs (170 atoms): 4,447 to 6,312 s each on 4 vCPUs (AMD EPYC).", "r²SCAN relaxation, 128 runs (170 atoms): 335 to 3,341 s each on 16 vCPUs (AMD EPYC, Intel Xeon).", "HSE06 single point, 4 runs (170 atoms): 583 to 734 s each on 16 vCPUs (AMD EPYC)."]}